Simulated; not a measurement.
{"film": "amorphous Ga–Zn oxide (Ga:Zn = 2:1)", "defect": "one added H", "series": "Added H atoms in amorphous Ga–Zn oxide (Ga:Zn = 2:1), from site to site", "method": "Plane-wave PAW DFT in our DFT code, at the one k-point (¼, ¼, ¼) and at the film's own fixed lattice. r²SCAN found the structures, with the middle of a smooth cutoff at 330 eV in the searches and then at 540 eV. HSE06, DD-PBE0 and HISS are single points at those structures, at 510 eV. DD-PBE0 has 1/ε∞ = 0.313 of exact exchange, by the film's calculated ε∞, and HISS is a double range-separated hybrid. An even number of electrons was relaxed without spin, and then tested for a lower magnetic state in r²SCAN, but in the hybrids only at saddles with a narrow gap. \"HSE06, relaxed\" is no single point, but has each structure converged again in HSE06. At each charge DFT relaxed starting structures about the site, and for a full shell that stayed there a learned potential proposed more. The lowest form at the site was taken, which needn't be the lowest in the cell. Where hops were searched, it then settled, step by step, into any lower minimum that it reaches with its electrons kept, either over less than 0.2 eV or, if that minimum is no hop away, by a way no higher than its lowest hop. Values are for the settled form unless they say otherwise. H was searched throughout one sphere, of radius 3.5 Å about an O, so its forms lie at different places. At +1 it's a hydroxyl. At −1 it was searched as H⁻ on metal, and separately as a hydroxyl beside two electrons that metals trap within 4.2 Å of the H, and a level takes the lower of those in each method unless it says otherwise. That second search mostly began by drawing two metals together as the O between them made way. It had no learned potential, hops or settling, so how fast its form arises is unknown, and charge 0 wasn't started from it. A hop moves an O or H by over 1.5 Å to another site, or changes what an H is bonded to. It keeps any trapped electrons at every minimum and saddle on its way, and in r²SCAN has a barrier back of at least 0.15 eV. Its barrier is r²SCAN's highest saddle over the start, with no zero-point energy or correction for images. Where it has several, those within 0.1 eV of that one were tested too, and some lower ones, as where its prefactor is large. Its rate adds the waiting time over any of them that lengthens the wait by a quarter or more in some method. An untested one may still be the slowest. A rate is along that one way, and counts no time in any minimum but the start. A hop's end may fall further. A single hop may be undone, so these aren't the activation energies of diffusion. Climbing-image nudged elastic bands (NEBs) ran towards the likeliest neighbouring minima. A saddle was sought at each hump, and any that converged was relaxed down both sides, until saddles, or NEBs with no hump, joined the two ends, or a few rounds had run. The lowest hops found are given, with each sort of end in turn. Rates are from harmonic transition-state theory with quantum modes and no thermal expansion, times Skodje and Truhlar's tunnelling factor for a parabolic barrier. A prefactor is one saddle's rate divided by exp(−barrier/kT), so it includes the zero-point energy, which the barrier leaves out. Every method's rate has r²SCAN's prefactor, in which any other mode within 15 cm⁻¹ of zero counts as 15. The modes are the whole cell's, at the lower cutoff. Structures and charges are r²SCAN's. In, Ga and Zn count as bonded to O within 2.65, 2.35 and 2.5 Å, and to H within 2.45, 2.2 and 2.25. A bond to O is broken or made if it passes that by 0.15 Å on both sides. Coordinates are in Å from the O, the vacant site, the H or the middle of two H.", "film's_making": "The film is modelled by 8 cubic, periodic and stoichiometric cells of 168 atoms, with no surface and no hydrogen of their own. A learned potential cooled each from a melt, at 10 K/ps from 1,900 to 700 K, at no pressure. r²SCAN relaxed the cells to zero pressure, though a cube keeps a shear stress of about 1 GPa, and aged them: it put a vacancy (neutral, and +2) or a proton at each O, or a hydride beside each metal atom, relaxed, undid that and relaxed again, and kept any form that was over 0.04 eV lower with no O–O or metal–metal bond. A wider search can still find lower ones. A sputtered or ALD film isn't made so, and its structure may differ.", "known_errors": "At 34 sites r²SCAN's search was repeated with twice the effort and another seed. Of their 50 lowest barriers, 37 stayed within 0.05 eV. The rest moved by a median of 24%, and three several-fold, mostly as the defect began in another form. At the full cutoff and with opposite finite differences, 12 hops' r²SCAN prefactors moved by 0.08 of a decade (root mean square; 20%), but the harmonic approximation itself wasn't tested. Converged again in cells eight times as large, in r²SCAN at the lower cutoff, 61 barriers moved by 0.10 eV (root mean square; 12% of their mean), and most where the defect rearranges the film widely. Nine more had saddles whose filled level lay over r²SCAN's conduction edge or within 0.3 eV of it, and at least four of those ionised. Even with their electrons kept at the defect, the nine fell by 25% on average (17% in HSE06 at those structures), and two by over 75%. At the same structures, 31 r²SCAN barriers differed in VASP by 0.05 eV (root mean square; 6%). Against the RPA at the same structures, 36 barriers of defects with H were on average 12% lower in r²SCAN, and 7 to 8% in HSE06 and DD-PBE0, while HISS's scattered by 12%. For 24 of bare vacancies, the root mean square difference was 5% in HSE06 and DD-PBE0, 10% in r²SCAN and 14% in HISS. ", "lab_check": "We found no measurement of single hops in a film, or of H⁻'s, so only H⁺'s long-range diffusion was tested. For H⁺ in crystalline In₂O₃, HSE06's diffusivity at 450 °C was 6 times the measured one, within our bar of 30 times, but its activation energy was 44% (0.21 eV) too high, which misses our bar of 25%. In amorphous InGaZnO₄, HSE06's diffusivity (a geometric mean of eight cells) was off from four measured ones by a factor of 12 (from the logarithms' root mean square), within the bar of 30, being about 12 times too low at 100 °C and 19 times too high at 400. Its activation energy was 54% (0.44 eV) over the slope through those four, which misses the bar of 25%, and the other methods' were 46 to 68% over. The search was widened after the first comparison, in which HSE06 had a factor of 14 and 61%. The four are from one study, by way of a later paper's figure, of films rich in H whose ratio we took to be 1:1:1, and don't lie on one line: deuterium's slope up to 200 °C is 0.89 eV, and H's from 300 °C is 1.29. In crystalline ZnO, where we set no bar as measured slopes disagree, HSE06's diffusivity at 300 °C was about 85 times two measured ones, which traps may lower. Models of films' anneals and transistors' drift that were built on like calculations have missed their tests against measurements.", "cell": {"atoms": "Ga48 Zn24 O96", "side_Å": 12.8, "film's_density_g/cm³": 5.08}, "site": "cell 4, site 161, an O that was chosen at random, apart from its cell's others", "charges": [{"charge": "+1", "start": {"hydrogen_is": "a hydroxyl", "hydrogen": [{"nearest_O_Å": 0.992, "next_O_Å": 1.65, "between_those_O_Å": 2.64, "nearest_O's_metals": "Zn at 1.89 Å (4 O), Zn at 1.89 Å (4 O)", "Bader_charge_e": 0.62}]}, "search": "16 relaxations at neighbouring places, 45 NEBs and 37 saddles", "hops": [{"hop": "the proton moves to another O", "saddles_on_the_way": 3, "at_the_highest": "a rearrangement on the way", "H_moves_Å": [2.67], "film's_change": {"furthest_move": "Ga by 1.45 Å", "move_over_0.5_Å": "1 Ga, 1 Zn and 2 O", "bonds_broken": "1 Ga–O and 2 Zn–O", "bonds_made": "1 Ga–O and 1 Zn–O"}, "saddle": {"its_unstable_mode_moves_most": "Ga", "hydrogen": [{"nearest_O_Å": 1.006, "next_O_Å": 1.62, "between_those_O_Å": 2.61, "nearest_O's_metals": "Zn at 1.93 Å (4 O), Zn at 2.03 Å (4 O)", "Bader_charge_e": 0.63}], "moving_O's_metals": "Ga at 1.82 Å (4 O), Ga at 1.83 Å (4 O)", "atoms_within_3.5_Å_of_the_moving_O_xyz": "O 0.00 0.00 0.00; Ga 0.99 -1.35 0.71; Ga 0.97 1.34 -0.79; Zn -2.35 -0.18 -1.07; O -2.31 1.58 0.00; O -0.04 -2.81 0.06; O 1.09 0.84 -2.52; O 0.68 -1.38 2.54; O 2.61 1.59 -0.05; O 0.17 3.02 -0.77; O -2.34 -1.22 1.67; Zn 0.32 -0.82 -3.02; Ga -0.99 -0.80 2.96; O 2.75 -1.67 0.48; Ga -1.89 1.98 1.81; Ga -1.81 -2.74 0.65; O -1.60 -0.87 -2.82", "imaginary_wavenumber_cm⁻¹": 110}, "end": {"hydrogen_is": "a hydroxyl", "hydrogen": [{"nearest_O_Å": 1.009, "next_O_Å": 1.6, "between_those_O_Å": 2.6, "nearest_O's_metals": "Ga at 1.88 Å (4 O), Ga at 1.91 Å (4 O)", "Bader_charge_e": 0.65}]}, "end_over_the_start_eV": {"r²SCAN": 0.68, "HSE06": 0.69, "DD-PBE0": 0.72, "HISS": 0.77, "HSE06, relaxed": 0.7}, "barrier_eV": {"r²SCAN": 0.93, "HSE06": 0.93, "DD-PBE0": 0.97, "HISS": 1.02, "HSE06, relaxed": 0.95}, "barrier's_range_across_methods": {"eV": 0.09, "percent_of_their_mean": 10}, "zero-point_change_eV": -0.02, "rates": {"100 °C": {"prefactor_THz": 8.5, "log10_of_the_rate_per_second": {"r²SCAN": 0.4, "HSE06": 0.3, "DD-PBE0": -0.2, "HISS": -0.8, "HSE06, relaxed": 0.1}, "range_in_decades": 1.3, "H's_rate_over_D's": 1.1}, "250 °C": {"prefactor_THz": 7.8, "log10_of_the_rate_per_second": {"r²SCAN": 4.0, "HSE06": 3.9, "DD-PBE0": 3.6, "HISS": 3.1, "HSE06, relaxed": 3.8}, "range_in_decades": 0.9, "H's_rate_over_D's": 1.1}, "400 °C": {"prefactor_THz": 7.4, "log10_of_the_rate_per_second": {"r²SCAN": 5.9, "HSE06": 5.9, "DD-PBE0": 5.6, "HISS": 5.2, "HSE06, relaxed": 5.8}, "range_in_decades": 0.7, "H's_rate_over_D's": 1.0}}}, {"hop": "the proton moves to another O", "saddles_on_the_way": 1, "H_moves_Å": [2.97], "film's_change": {"furthest_move": "Ga by 1.28 Å", "move_over_0.5_Å": "1 Ga and 1 O", "bonds_broken": "1 Ga–O", "bonds_made": "1 Ga–O"}, "saddle": {"its_unstable_mode_moves_most": "H", "hydrogen": [{"nearest_O_Å": 0.973, "next_O_Å": 2.13, "between_those_O_Å": 2.66, "nearest_O's_metals": "Ga at 1.87 Å (5 O), Ga at 1.88 Å (4 O)", "Bader_charge_e": 0.6}], "atoms_within_3.5_Å_of_the_moving_H_xyz": "H 0.00 0.00 0.00; O 0.20 -0.90 0.31; O 1.35 0.64 -1.52; Ga 0.86 -1.59 -1.29; Ga 1.38 -0.76 1.77; Zn 0.58 2.32 -1.05; O -2.47 0.18 -0.94; O -1.77 -0.73 2.16; O 0.78 0.74 2.70; O -0.45 -1.42 -2.52; O -1.27 2.72 -0.49; Ga -2.93 -0.69 0.70; Ga -1.13 0.84 2.88; O 3.04 -0.47 1.03; Ga -2.26 -1.40 -2.05; Ga -2.34 1.84 -1.68", "imaginary_wavenumber_cm⁻¹": 156}, "end": {"hydrogen_is": "a hydroxyl", "hydrogen": [{"nearest_O_Å": 1.048, "next_O_Å": 1.46, "between_those_O_Å": 2.5, "nearest_O's_metals": "Ga at 1.84 Å (4 O), Ga at 1.85 Å (4 O)", "Bader_charge_e": 0.65}]}, "end_over_the_start_eV": {"r²SCAN": 0.14, "HSE06": 0.17, "DD-PBE0": 0.2, "HISS": 0.25, "HSE06, relaxed": 0.17}, "barrier_eV": {"r²SCAN": 0.98, "HSE06": 1.09, "DD-PBE0": 1.16, "HISS": 1.26, "HSE06, relaxed": 1.1}, "barrier's_range_across_methods": {"eV": 0.28, "percent_of_their_mean": 25}, "zero-point_change_eV": -0.05, "rates": {"100 °C": {"prefactor_THz": 33.0, "log10_of_the_rate_per_second": {"r²SCAN": 0.2, "HSE06": -1.3, "DD-PBE0": -2.2, "HISS": -3.5, "HSE06, relaxed": -1.4}, "range_in_decades": 3.8, "H's_rate_over_D's": 1.0}, "250 °C": {"prefactor_THz": 28.0, "log10_of_the_rate_per_second": {"r²SCAN": 4.0, "HSE06": 2.9, "DD-PBE0": 2.3, "HISS": 1.3, "HSE06, relaxed": 2.8}, "range_in_decades": 2.7, "H's_rate_over_D's": 1.0}, "400 °C": {"prefactor_THz": 27.0, "log10_of_the_rate_per_second": {"r²SCAN": 6.1, "HSE06": 5.2, "DD-PBE0": 4.7, "HISS": 4.0, "HSE06, relaxed": 5.2}, "range_in_decades": 2.1, "H's_rate_over_D's": 1.0}}}, {"hop": "the proton moves to another O", "saddles_on_the_way": 1, "H_moves_Å": [2.61], "film's_change": {"furthest_move": "Ga by 1.24 Å", "move_over_0.5_Å": "1 Ga and 1 O", "bonds_broken": "1 Ga–O", "bonds_made": "1 Ga–O"}, "saddle": {"its_unstable_mode_moves_most": "Ga", "hydrogen": [{"nearest_O_Å": 0.994, "next_O_Å": 1.93, "between_those_O_Å": 2.61, "nearest_O's_metals": "Ga at 1.96 Å (5 O), Ga at 2.01 Å (5 O), Zn at 2.01 Å (4 O)", "Bader_charge_e": 0.64}], "atoms_within_3.5_Å_of_the_moving_H_xyz": "H 0.00 0.00 0.00; O -0.16 -0.98 -0.09; O 1.59 0.73 0.80; O -1.15 1.47 -0.94; Ga 1.17 -1.35 1.30; Zn 0.42 -1.09 -2.01; Ga -2.10 -1.26 0.39; O -2.27 0.31 1.46; Zn 0.83 2.38 1.43; O 0.37 -0.88 2.80; Ga -2.10 1.99 0.75; O 2.21 -0.39 -2.24; Ga -2.27 0.55 -2.15; O -3.01 -0.81 -1.17; O -0.95 -0.37 -3.24; Ga -0.26 2.92 -1.74; O 2.85 -1.85 0.79", "imaginary_wavenumber_cm⁻¹": 108}, "end": {"hydrogen_is": "a hydroxyl", "hydrogen": [{"nearest_O_Å": 1.02, "next_O_Å": 1.58, "between_those_O_Å": 2.55, "nearest_O's_metals": "Ga at 1.95 Å (4 O), Zn at 2.01 Å (4 O), Ga at 2.01 Å (5 O)", "Bader_charge_e": 0.63}]}, "end_over_the_start_eV": {"r²SCAN": 1.23, "HSE06": 1.32, "DD-PBE0": 1.4, "HISS": 1.54, "HSE06, relaxed": 1.32}, "barrier_eV": {"r²SCAN": 1.5, "HSE06": 1.63, "DD-PBE0": 1.74, "HISS": 1.9, "HSE06, relaxed": 1.64}, "barrier's_range_across_methods": {"eV": 0.41, "percent_of_their_mean": 24}, "zero-point_change_eV": -0.07, "rates": {"100 °C": {"prefactor_THz": 22.0, "log10_of_the_rate_per_second": {"r²SCAN": -6.9, "HSE06": -8.7, "DD-PBE0": -10.1, "HISS": -12.4, "HSE06, relaxed": -8.9}, "range_in_decades": 5.5, "H's_rate_over_D's": 1.0}, "250 °C": {"prefactor_THz": 17.0, "log10_of_the_rate_per_second": {"r²SCAN": -1.2, "HSE06": -2.5, "DD-PBE0": -3.5, "HISS": -5.1, "HSE06, relaxed": -2.6}, "range_in_decades": 3.9, "H's_rate_over_D's": 1.0}, "400 °C": {"prefactor_THz": 15.0, "log10_of_the_rate_per_second": {"r²SCAN": 2.0, "HSE06": 0.9, "DD-PBE0": 0.2, "HISS": -1.1, "HSE06, relaxed": 0.9}, "range_in_decades": 3.1, "H's_rate_over_D's": 1.0}}}]}, {"charge": "−1", "start": {"hydrogen_is": "H on metal", "hydrogen": [{"nearest_O_Å": 2.596, "its_metals": "Zn at 1.66 Å (4 O), Ga at 1.69 Å (3 O)", "Bader_charge_e": -0.43}]}, "search": "43 relaxations at neighbouring places, 14 NEBs and 17 saddles", "ionising": "It can give electrons to the conduction band, as it becomes a hydroxyl. In r²SCAN the lowest such way found has its top 1.46 eV over the start. That is only an upper bound, and has no rate, since the band lies well over its true edge at this k-point.", "hops": [{"hop": "H moves among the metals", "saddles_on_the_way": 1, "H_moves_Å": [2.74], "film's_change": {"furthest_move": "O by 1.68 Å", "move_over_0.5_Å": "5 O and 1 Zn", "bonds_broken": "5 Zn–O", "bonds_made": "1 Ga–O and 3 Zn–O"}, "saddle": {"its_unstable_mode_moves_most": "H", "hydrogen": [{"nearest_O_Å": 2.494, "its_metals": "Zn at 1.52 Å (2 O)", "Bader_charge_e": -0.32}], "atoms_within_3.5_Å_of_the_moving_H_xyz": "H 0.00 0.00 0.00; Zn -0.48 0.45 -1.37; O -0.47 2.20 1.07; Ga 0.00 -2.21 1.54; O -0.46 -0.72 2.61; O -1.09 -2.52 0.18; O 0.37 -0.78 -2.68; O 2.21 0.82 1.57; Zn 2.05 -0.55 -1.89; O 1.80 -2.11 1.01; O -2.82 1.52 -0.50; O 2.78 1.15 -1.42; O -0.86 1.76 -2.74; Ga 2.89 1.83 0.25; Ga -2.39 2.14 1.26", "imaginary_wavenumber_cm⁻¹": 110}, "end": {"hydrogen_is": "H on metal", "hydrogen": [{"nearest_O_Å": 2.56, "its_metals": "Zn at 1.64 Å (3 O), Zn at 1.73 Å (3 O)", "Bader_charge_e": -0.39}]}, "end_over_the_start_eV": {"r²SCAN": 0.47, "HSE06": 0.52, "DD-PBE0": 0.57, "HISS": 0.59, "HSE06, relaxed": 0.52}, "barrier_eV": {"r²SCAN": 0.94, "HSE06": 1.02, "DD-PBE0": 1.04, "HISS": 0.99, "HSE06, relaxed": 1.01}, "barrier's_range_across_methods": {"eV": 0.1, "percent_of_their_mean": 10}, "zero-point_change_eV": -0.01, "rates": {"100 °C": {"prefactor_THz": 21.0, "log10_of_the_rate_per_second": {"r²SCAN": 0.6, "HSE06": -0.4, "DD-PBE0": -0.8, "HISS": 0.0, "HSE06, relaxed": -0.3}, "range_in_decades": 1.4, "H's_rate_over_D's": 1.2}, "250 °C": {"prefactor_THz": 22.0, "log10_of_the_rate_per_second": {"r²SCAN": 4.3, "HSE06": 3.5, "DD-PBE0": 3.3, "HISS": 3.8, "HSE06, relaxed": 3.6}, "range_in_decades": 1.0, "H's_rate_over_D's": 1.1}, "400 °C": {"prefactor_THz": 23.0, "log10_of_the_rate_per_second": {"r²SCAN": 6.3, "HSE06": 5.7, "DD-PBE0": 5.6, "HISS": 6.0, "HSE06, relaxed": 5.8}, "range_in_decades": 0.8, "H's_rate_over_D's": 1.1}}}]}], "note_on_the_runs": "A run of rough relaxations has up to four, with the time of all and the steps of the longest.", "run_times": ["rough r²SCAN relaxations of a search, in our DFT code, 16 runs (169 atoms): 409 to 2,010 s each on 4 vCPUs (AMD EPYC, Intel Xeon).", "rough r²SCAN bands, with their saddles and descents, in our DFT code, 59 runs (169 atoms): 160 to 5,575 s each on 4 vCPUs (AMD EPYC, Intel Xeon).", "r²SCAN saddle search and single point, in our DFT code, 5 runs (169 atoms): 183 to 700 s each on 8 vCPUs (AMD EPYC, Intel Xeon).", "single points in HSE06, DD-PBE0, HISS, with the search for lower states, in our DFT code, 8 runs (169 atoms): 615 to 989 s each on 16 vCPUs (AMD EPYC, Intel Xeon).", "HSE06 saddle search and single point, in our DFT code, 4 runs (169 atoms): 844 to 2,327 s each on 16 vCPUs (AMD EPYC, Intel Xeon).", "r²SCAN relaxation and single point, in our DFT code, 4 runs (169 atoms): 153 to 181 s each on 8 vCPUs (AMD EPYC, Intel Xeon).", "HSE06 relaxation and single point, in our DFT code, 4 runs (169 atoms): 396 to 878 s each on 16 vCPUs (AMD EPYC, Intel Xeon).", "the whole cell's rough r²SCAN force constants, by finite differences, in our DFT code, 6 runs (169 atoms): 3,107 to 4,851 s each on 16 vCPUs (AMD EPYC)."]}